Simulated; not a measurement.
{"material": "ZrO2 with Eu on 12.5% of the cation sites and compensating vacancies on 3.12% of the O sites, stress-free", "series": ["ZrO2 with 4 X on cation sites and 2 anion vacancies, in a cell of 32 formula units, stress-free: the element X changes", "Fluorite oxides with 4 Eu on cation sites and 2 anion vacancies, in a cell of 32 formula units, stress-free: the host changes", "ZrO2 with 2n Eu on cation sites and n anion vacancies, in a cell of 32 formula units, stress-free: the number n changes"], "method": "Plane-wave PAW DFT in our DFT code, with static nuclei, in a neutral periodic cell of 32 formula units, Zr28Eu4O62. Structures were searched with the learned potential PET-MAD, which also proposed the steps, and relaxed on r²SCAN+rVV10's forces at the k-point (¼, ¼, ¼). Values in r²SCAN, PBEsol and LDA are each relaxed again in that functional, on its own lattice, and HSE06's are single points on the r²SCAN+rVV10 structures. Energies, gaps and charges are taken on four k-points that include Γ, after a search for lower electronic states, which also tries spin in the main method, and in the others if the gap is narrow. A gap is between the last filled and the first empty level there, a defect's included. The smooth cutoff is centred at 570 eV, or 510 eV in HSE06. The cell's edges are free and its angles held. The polar phase's long axis is a, its polar and spacer layers alternate along b, and its polar axis is c. Space groups are those of the pure oxides. The starting state was tested for a plateau by relaxing its atoms further, towards 0.001 eV/Å, and then its cell if they moved, and any fall of over 0.5 meV per formula unit was kept. The reversed states and any minimum on a route weren't tested so. The cations are in one fixed quasi-random arrangement. The 4f shell of Eu is held in the core. Coordinations are Hoppe's effective ones, with their weighted bond lengths. The dopants' and vacancies' sites aren't searched again in the reversed state, so it can differ in energy. Uniform reversal is a climbing elastic band on which the rows of anions along c are held in step, as is the ions' net shift along a and b. The atoms are otherwise free. A barrier is its top over the starting state. That top wasn't tested for a second unstable direction, so a lower way may lie beside it. The polarisation is half the charge that a reversal moves along c, by Berry phases. Those phases, and the images' and the reversed state's energies, are at (¼, ¼, ¼). The steepest slope is the field along c at which the band's own path would run downhill throughout. Nothing is relaxed in a field, so it only estimates the intrinsic coercive field. Real films switch by nuclei and moving walls, at lower fields.", "known_errors": ["The checks against measurements give mean differences, for r²SCAN+rVV10 unless another method is named. Our marks were set beforehand. A value's is in brackets, and changes between compositions or stresses have to be within 50% of their size, with 80% going the right way.", "The polarisation by the tetragonal route, against spontaneous ones inferred from Y-doped HfO2 films: 12% off on 3 values (mark 20%). This met our marks.", "That polarisation, against √3 times the remanent one of (111) HfO2 films with Ce, Y or Zr: 2.1 times as large on 5 values (mark 20%); the changes are 46% off; 2 of 2 go the right way. This missed our marks. A remanent value counts only the part of a film that is polar and switches.", "The steepest slope of a uniform reversal's energy against its polarisation, on the route where it's least, against the coercive fields along c of (111) HfO2 films with Ce, Y or Zr: 7.7 times as large on 5 values (mark 50%). This missed our marks. Films switch by nuclei and moving walls.", "Barriers have no measured values. Other dopants weren't checked, nor the effects of vacancies or strain.", "VASP's r²SCAN+rVV10 differs by 4% on 22 barriers (of 74 meV per formula unit on average).", "In undoped crystals, on 24 barriers (of 106 meV per formula unit on average), the differences from the RPA are 5% for r²SCAN+rVV10, 7% for r²SCAN, 5% for PBEsol, 9% for LDA and 12% for HSE06.", "The free path is searched twice, the second time harder, and the lower sound one is kept. ", "Our DFT code warns that the Berry phases' mesh is coarse, but 2×2×4 k-points changed 15 polarisations by 0.3% at most.", "Another quasi-random arrangement of the dopants changed 48 uniform barriers by 11% on average, and 37 meV per formula unit at most."], "doubts": ["Some of these results are doubtful; see the notes after them."], "starting_state": {"r²SCAN+rVV10": {"a_b_c_A": [5.297, 5.113, 5.172], "volume_per_cation_site_A3": 35.02, "by_element": {"Eu": {"coordination": 6.9, "bond_A": 2.343, "bader_charge_e": 2.22}, "Zr": {"coordination": 6.5, "bond_A": 2.137, "bader_charge_e": 2.68}, "O": {"coordination": 3.3, "bond_A": 2.151, "bader_charge_e": -1.35}}, "mean_anion_shifts_from_fluorite_A": {"tetragonal_along_a": 0.311, "polar_along_c": 0.237, "antipolar_along_c": 0.228}}, "gap_eV": {"r²SCAN+rVV10": 3.93, "HSE06": 5.03}}, "uniform_reversal": {"by the tetragonal structure": {"motion": "The threefold oxygens go back through their fluorite sites, and the same layers end polar.", "no_band_to_a_reversed_state": "In r²SCAN+rVV10 the reversed state relaxed to a structure nearer to the tetragonal phase. It ended 0.27 Å rms from the pure tetragonal phase, with 2 atoms over 0.7 Å from its sites, and 15% of the way to the antipolar phase.", "r²SCAN+rVV10": {"tetragonal_minimum": "a distorted one, in which only 52% of the Hf and Zr that could have eight bonds keep them", "anions'_mean_travel_against_the_cations_A": 0.217, "effective_charge_of_an_anion_over_that_travel_e": -2.02, "images": {"charge_switched_uC_per_cm2": [0.0, 5.1, 10.7, 17.8, 26.3, 34.5, 38.8], "energy_meV_per_formula_unit": [0.0, 2.9, 5.6, 0.0, -15.2, -28.7, -33.0], "largest_force_left_eV_per_A": 0.05}}, "top": {"r²SCAN+rVV10": {"a_b_c_A": [5.262, 5.127, 5.17], "volume_per_cation_site_A3": 34.87, "by_element": {"Eu": {"coordination": 7.2, "bond_A": 2.351, "bader_charge_e": 2.22}, "Zr": {"coordination": 6.4, "bond_A": 2.137, "bader_charge_e": 2.68}, "O": {"coordination": 3.3, "bond_A": 2.152, "bader_charge_e": -1.35}}, "mean_anion_shifts_from_fluorite_A": {"tetragonal_along_a": 0.27, "polar_along_c": 0.168, "antipolar_along_c": 0.144}}, "gap_eV": {"r²SCAN+rVV10": 4.13, "HSE06": 5.23}}}, "with the layers changing roles": {"motion": "The spacer layers turn polar as the polar ones turn into spacers. Halfway is the Pbcn structure, or the tetragonal one where the antipolar shift vanishes.", "no_band_to_a_reversed_state": "In r²SCAN+rVV10 the reversed state relaxed to a structure nearer to the tetragonal phase. It ended 0.27 Å rms from the pure tetragonal phase, with 2 atoms over 0.7 Å from its sites, and 15% of the way to the antipolar phase."}, "across the cation planes": {"motion": "The threefold oxygens go on through a plane of cations, by the Pbcm structure. That moves charge the opposite way to the other two routes.", "no_band_to_a_reversed_state": "In r²SCAN+rVV10 the reversed state relaxed to a structure nearer to the tetragonal phase. It ended 0.31 Å rms from the pure tetragonal phase, with 2 atoms over 0.7 Å from its sites, and 19% of the way to the polar phase."}}, "notes_on_the_results": {"doubts": ["Of two searches for the stress-free polar phase, before any neutral vacancy was added, the less distorted cell was kept, which lay 17% of the way to another phase or variant. The other, at 44%, was 22 meV per formula unit lower in r²SCAN+rVV10."]}, "run_times": ["tighter r²SCAN+rVV10 relaxations of the phases in our DFT code, 12 runs (94 atoms): 52 to 91 s each on 8 vCPUs (AMD EPYC 9755).", "one route's r²SCAN+rVV10 relaxations and elastic bands in our DFT code, with starts and steps from PET-MAD, 3 runs (94 atoms): 359 to 1,891 s each on 8 vCPUs (AMD EPYC 9755).", "r²SCAN+rVV10 single points in our DFT code, with a search for lower electronic states and Bader charges (94 atoms): 1,070 s on 8 vCPUs (AMD EPYC 9755).", "the phases, bands and saddle relaxed again in r²SCAN, in our DFT code, with steps from PET-MAD (94 atoms): 277 s on 8 vCPUs (AMD EPYC 9755).", "tighter r²SCAN relaxations of the phases in our DFT code (94 atoms): 239 s on 8 vCPUs (AMD EPYC 9755).", "r²SCAN single points in our DFT code, with a search for lower electronic states (94 atoms): 364 s on 8 vCPUs (AMD EPYC 9755).", "the phases, bands and saddle relaxed again in PBEsol, in our DFT code, with steps from PET-MAD (94 atoms): 176 s on 8 vCPUs (AMD EPYC 9755).", "tighter PBEsol relaxations of the phases in our DFT code (94 atoms): 202 s on 8 vCPUs (AMD EPYC 9755).", "PBEsol single points in our DFT code, with a search for lower electronic states (94 atoms): 241 s on 8 vCPUs (AMD EPYC 9755).", "the phases, bands and saddle relaxed again in LDA, in our DFT code, with steps from PET-MAD (94 atoms): 242 s on 8 vCPUs (Intel Xeon 6975P-C).", "tighter LDA relaxations of the phases in our DFT code (94 atoms): 180 s on 8 vCPUs (AMD EPYC 9755).", "LDA single points in our DFT code, with a search for lower electronic states (94 atoms): 198 s on 8 vCPUs (AMD EPYC 9755).", "HSE06 single points in our DFT code, with a search for lower electronic states (94 atoms): 40 s on one H100.", "r²SCAN+rVV10 single points in our DFT code, with a search for lower electronic states and Berry phases (94 atoms): 464 s on 8 vCPUs (AMD EPYC 9755).", "r²SCAN+rVV10 single points in our DFT code, with a search for lower electronic states, 2 runs (94 atoms): 211 to 214 s each on 8 vCPUs (AMD EPYC 9755)."]}